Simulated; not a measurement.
{"formula": "ZrTa4Ir5", "space_group": "P4/mmm", "property": "plasma frequency and Fermi velocity", "method": {"name": "r²SCAN", "program": "The DFT code and BoltzTraP2 26.3.1", "known_error": "In our tests on 28 metals, its plasma frequencies missed the measured ones by 13% in the median and were mostly too high, most of all in the magnets Fe and FeSn, at 1.7 and 2.6 times the measured."}, "notes": ["BoltzTraP2 interpolated the bands from 2112 irreducible k-points. The sums over the Fermi surface are at 300 K, without spin–orbit coupling. The plasma frequency is Drude's, unscreened. All electrons are taken to have one mean free path λ, which isn't calculated. Correlations that make electrons heavier are left out."], "values": {"plasma_frequency_eV": 6.52, "rms_fermi_velocity_1e5_m_per_s": 5.81, "resistivity_times_mean_free_path_1e-16_ohm_m2": 7.35, "lowest_plasma_frequency_eV": 5.83, "highest_plasma_frequency_eV": 6.84, "resistivity_times_mean_free_path_along_best_axis_1e-16_ohm_m2": 6.47, "resistivity_times_mean_free_path_along_worst_axis_1e-16_ohm_m2": 10.1}, "structure": {"cell": {"a": 2.906, "c": 19.143}, "sites": [["Zr", "1a", 0, 0, 0], ["Ta", "2g", 0, 0, 0.2016], ["Ta", "2g", 0, 0, 0.4007], ["Ir", "1d", 0.5, 0.5, 0.5], ["Ir", "2h", 0.5, 0.5, 0.1068], ["Ir", "2h", 0.5, 0.5, 0.3006]], "relaxed_in": "r²SCAN", "starting_structure": "a calculated one from the Alexandria database"}, "ground_state": {"method": "r²SCAN", "program": "dft", "energy_above_hull_meV_per_atom": 56, "magnetic_order": "none"}, "notes_on_the_results": {"notes": ["The plasma frequency is 6.84 eV in the ab plane and 5.83 along c, with a root mean square of 6.52. On their own k-mesh, these sums have 0.78 states per eV and atom at the Fermi level.", "The resistivity times λ is 6.47 × 10⁻¹⁶ Ω m² in the ab plane and 10.1 along c, with a harmonic mean of 7.35."]}, "run_times": {"this_property": ["r²SCAN single point with band energies (10 atoms, 256 k-points, bands at 63 k-points): 44 s on 4 vCPUs (Intel Xeon).", "r²SCAN single point with band energies, 10 runs (10 atoms, 256 k-points): from 17 s (bands at 338 k-points) to 65 s (bands at 704 k-points) on 16 vCPUs (Intel Xeon), summing to 4.5 min.", "BoltzTraP2, band interpolation and Boltzmann transport, 5 runs (10 atoms, 15 bands): from 15 s (155 irreducible k-points) to 46 s (2,112 irreducible k-points) on 4 vCPUs (AMD EPYC), summing to 1.9 min.", "Together these used 83 vCPU-minutes."]}}